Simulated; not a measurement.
{"material": "amorphous Si₃₂Se₆₈", "family": "selector and phase-change alloys", "design": {"base": "Se", "second": "Si", "second_percent": 32, "third": null, "third_percent": 0, "fourth": null, "fourth_percent": 0}, "nominal_atomic_percent": {"Se": 68.0, "Si": 32.0}, "method": "One cell of this glass, which learned potentials quenched from the melt and DFT then relaxed. One cell's values scatter about the glass's. The melts were cooled under a load, which was chosen to bring six trial glasses near their measured densities. So fast a quench leaves more disorder than a real glass has, and the composition may really crystallise or unmix. VASP then calculated the cells in r²SCAN+rVV10 at one k-point, without spin. A cell counts as relaxed if no force is over 0.15 eV/Å. A learned potential proposes how the ions follow a strain or a field, and directions in which it slides are pinned. That can leave one cell's modulus a fifth too high. The moduli are Voigt's averages, an upper bound. Neighbours are counted within 0.4 Å of the sum of their covalent radii but not across four-membered rings, and their means are over the atoms. The mean bond length averages each kind of bond's median. The formation energy is from the elements' crystals and molecules, whose runs had their own cutoff and k-meshes, with no correction. The electrons' responses are plain r²SCAN's. The spectrum is of independent electrons on a finer mesh, with the empty bands raised by HSE06's shift. Tauc's line is fitted where α is 100,000 to 400,000 per cm. The index is at 1550 nm, from that spectrum alone. The index leaves out the defects' absorption, below the Tauc gap or under 0.25 eV in r²SCAN. A nearly gapless cell's index can be a fifth from the others'.", "check_against_measurements": {"summary": "Against measurements on chalcogenide films and glasses, this method's mean error, and its root-mean-square error in a change, were: density 3% low and 4% (32 cases, and 1 with no value); Young's modulus 14% low and 20% (32 cases); index 7% high and 11% (18 cases); dielectric constant κ 4% high and 24% (8 cases, and 2 with no value); Tauc gap 22% low and 29% (27 cases). Over amorphous materials of all sorts, they were 1% high and 2% for 50 bond lengths, and 1% high and 13% for 53 coordination numbers. Between like materials the Tauc gap did no better than predicting no change. There were too few cases to judge dielectric constant κ. No formation energy or thermal conductivity was compared.", "properties": {"density": {"bar": "met", "least_change_taken_as_resolved": "10%"}, "Young's modulus": {"bar": "missed, with an error in a change of 20%, against a bar of 13% and 44% for predicting no change", "least_change_taken_as_resolved": "22%"}, "refractive index": {"bar": "missed, with an error in a change of 11%, against a bar of 3.5% and 22% for predicting no change", "least_change_taken_as_resolved": "13%"}, "mean bond length": {"bar": "missed, with an error in a change of 2.7% among films, against a bar of 2% and 22% for predicting no change", "least_change_taken_as_resolved": "4%"}, "mean coordination number": {"bar": "missed, with an error in a change of 13% (15% among films), against a bar of 10% and 69% for predicting no change", "least_change_taken_as_resolved": "17%"}}, "failed": {"Tauc gap, between like materials": "an error in a change of 29%, against a bar of 9% and 24% for predicting no change"}}, "atoms_in_the_cell": {"Se": 68, "Si": 32}, "density_g_per_cm3": 3.156, "mean_coordination": 2.64, "mean_bond_length_angstrom": 2.29, "formation_energy_ev_per_atom": -0.373, "failures": ["It gave no elastic constants. They came out unstable, which this method's noise can cause."], "structure_from_the_learned_potential": {"cubic_cell_side_angstrom": 14.833, "positions_angstrom": {"Se": [[12.987, 5.338, 1.545], [7.537, 11.045, 5.445], [14.024, 5.292, 9.746], [11.053, 9.647, 5.077], [9.836, 11.269, 8.452], [2.525, 9.549, 14.68], [2.656, 5.918, 7.983], [3.301, 10.703, 3.423], [10.789, 6.423, 4.482], [11.879, 3.131, 4.311], [8.143, 14.041, 10.999], [3.636, 13.153, 0.633], [11.913, 13.118, 3.83], [2.603, 11.915, 11.961], [0.898, 13.69, 9.066], [2.926, 4.08, 1.548], [14.068, 6.484, 13.28], [1.817, 11.757, 6.227], [9.282, 4.45, 1.77], [1.503, 2.444, 9.045], [3.992, 0.129, 10.654], [6.359, 3.848, 13.505], [10.72, 4.781, 13.047], [14.777, 1.614, 2.341], [13.998, 6.394, 6.421], [5.957, 1.821, 12.374], [8.538, 8.115, 7.077], [3.034, 4.538, 11.643], [4.967, 6.935, 13.77], [8.273, 14.763, 7.267], [0.123, 0.33, 5.799], [14.308, 9.959, 4.055], [6.876, 7.773, 3.623], [7.321, 14.049, 0.33], [10.94, 7.953, 14.764], [6.263, 6.377, 10.547], [1.319, 4.095, 4.672], [4.196, 11.584, 8.864], [13.212, 11.991, 7.032], [2.976, 7.382, 3.311], [6.085, 10.111, 11.787], [3.175, 8.387, 10.857], [0.536, 8.744, 8.892], [14.531, 13.53, 12.667], [8.346, 3.654, 5.436], [12.29, 1.463, 11.93], [0.465, 13.048, 2.603], [9.407, 0.869, 3.01], [13.098, 11.154, 10.14], [11.589, 7.995, 8.916], [3.767, 0.023, 6.946], [5.948, 10.604, 1.245], [6.11, 13.675, 3.551], [11.191, 12.537, 12.939], [10.855, 4.527, 7.832], [4.944, 3.121, 8.652], [14.106, 10.0, 13.601], [11.466, 14.476, 9.118], [4.854, 8.414, 6.415], [6.355, 2.428, 2.454], [12.277, 2.312, 0.623], [3.141, 0.892, 3.523], [4.926, 4.869, 4.804], [12.003, 14.804, 0.54], [9.08, 1.621, 13.882], [10.883, 8.324, 12.429], [9.073, 2.428, 10.075], [10.171, 13.773, 5.633]], "Si": [[13.191, 8.366, 12.319], [12.493, 14.399, 13.192], [1.243, 11.448, 4.019], [8.429, 2.915, 3.252], [3.637, 10.889, 1.104], [9.358, 10.182, 6.524], [12.118, 6.042, 14.379], [8.122, 1.321, 11.815], [4.896, 7.13, 4.529], [10.488, 4.451, 5.578], [6.941, 8.87, 5.624], [12.55, 6.043, 8.138], [1.668, 13.918, 6.924], [1.837, 2.68, 2.958], [3.015, 5.137, 3.589], [5.219, 8.019, 11.781], [5.733, 12.843, 1.436], [5.158, 5.263, 12.21], [11.161, 12.896, 7.503], [3.023, 4.114, 9.375], [7.308, 0.326, 2.321], [2.903, 13.071, 10.021], [11.1, 2.584, 13.527], [12.625, 11.307, 4.93], [4.002, 10.492, 10.868], [9.23, 0.261, 9.232], [1.003, 0.117, 3.688], [3.501, 1.344, 8.792], [13.234, 11.677, 12.362], [13.41, 8.899, 10.025], [0.48, 6.516, 8.31], [11.218, 4.817, 2.911]]}}, "structure_relaxed_by_dft": {"cubic_cell_side_angstrom": 14.886, "positions_angstrom": {"Se": [[13.03, 5.34, 1.535], [7.613, 11.18, 5.544], [14.13, 5.331, 9.736], [11.089, 9.585, 5.271], [9.879, 11.339, 8.55], [2.564, 9.54, 14.634], [2.7, 5.972, 7.969], [3.206, 10.705, 3.447], [10.813, 6.39, 4.455], [11.948, 3.106, 4.281], [8.188, 14.122, 11.012], [3.429, 13.168, 0.715], [11.696, 12.898, 3.831], [2.699, 12.017, 11.974], [0.932, 13.786, 9.093], [2.978, 4.11, 1.76], [14.194, 6.458, 13.327], [1.792, 11.837, 6.266], [9.305, 4.395, 1.748], [1.545, 2.488, 9.031], [4.072, 0.161, 10.619], [6.346, 3.898, 13.534], [10.872, 4.708, 13.023], [14.845, 1.707, 2.422], [14.066, 6.374, 6.398], [6.003, 1.917, 12.289], [8.482, 8.177, 7.152], [3.055, 4.583, 11.627], [4.961, 7.053, 13.757], [8.319, 14.868, 7.299], [0.159, 0.388, 5.824], [14.337, 9.967, 4.155], [6.743, 8.036, 3.662], [7.045, 14.25, 0.232], [10.996, 7.89, 14.741], [6.276, 6.4, 10.56], [1.534, 3.922, 4.974], [4.228, 11.676, 8.838], [13.253, 12.138, 7.041], [2.83, 7.359, 3.592], [6.148, 10.148, 11.707], [3.185, 8.485, 10.815], [0.554, 8.796, 8.811], [14.638, 13.528, 12.737], [8.453, 3.561, 5.462], [12.368, 1.377, 12.005], [0.306, 13.081, 2.699], [9.386, 0.799, 2.913], [13.241, 11.16, 10.178], [11.677, 8.013, 8.95], [3.788, 0.06, 6.922], [5.844, 10.707, 1.148], [6.085, 13.694, 3.514], [11.298, 12.519, 12.983], [10.925, 4.567, 7.828], [4.986, 3.176, 8.625], [14.161, 9.974, 13.652], [11.543, 14.547, 9.112], [4.835, 8.573, 6.55], [6.35, 2.46, 2.56], [12.33, 2.269, 0.631], [3.138, 0.761, 3.455], [5.091, 5.014, 4.911], [12.095, 14.799, 0.575], [9.103, 1.646, 13.899], [11.003, 8.27, 12.397], [9.192, 2.441, 10.082], [10.108, 13.856, 5.68]], "Si": [[13.316, 8.319, 12.321], [12.588, 14.38, 13.282], [1.172, 11.498, 4.088], [8.481, 2.88, 3.256], [3.522, 10.894, 1.154], [9.37, 10.216, 6.65], [12.21, 6.003, 14.384], [8.18, 1.369, 11.826], [4.849, 7.266, 4.669], [10.579, 4.425, 5.575], [6.903, 9.024, 5.711], [12.634, 6.074, 8.141], [1.694, 14.012, 6.947], [1.901, 2.662, 3.117], [3.09, 5.116, 3.828], [5.222, 8.083, 11.726], [5.596, 12.943, 1.395], [5.155, 5.325, 12.247], [11.173, 12.944, 7.545], [3.062, 4.165, 9.354], [7.236, 0.352, 2.289], [2.956, 13.165, 10.021], [11.172, 2.523, 13.58], [12.63, 11.256, 5.045], [4.055, 10.575, 10.834], [9.322, 0.272, 9.29], [0.965, 0.119, 3.694], [3.546, 1.392, 8.773], [13.346, 11.671, 12.395], [13.534, 8.898, 10.035], [0.517, 6.553, 8.275], [11.256, 4.789, 2.873]]}}, "run_times": ["melt and quench on a learned NEP in LAMMPS, and an anneal on PET-MAD-S 1.6, 6 runs (100 atoms): 997 to 1,297 s each on 4 vCPUs (AMD EPYC).", "r²SCAN+rVV10 relaxation in VASP, 6 runs (100 atoms): 373 to 9,435 s each on 16 vCPUs (AMD EPYC, Intel Xeon).", "r²SCAN response to a field in VASP, 4 runs (100 atoms): 891 to 1,786 s each on 16 vCPUs (AMD EPYC, Intel Xeon).", "r²SCAN+rVV10 force constants in VASP, 4 runs (100 atoms): 722 to 1,185 s each on 16 vCPUs (AMD EPYC).", "r²SCAN+rVV10 elastic constants in VASP, 5 runs (100 atoms): 639 to 1,347 s each on 16 vCPUs (AMD EPYC, Intel Xeon).", "HSE06 levels in VASP, 4 runs (100 atoms): 128 to 251 s each on 16 vCPUs (AMD EPYC, Intel Xeon).", "r²SCAN optical spectrum in VASP, 4 runs (100 atoms): 441 to 1,116 s each on 16 vCPUs (AMD EPYC, Intel Xeon).", "r²SCAN+rVV10 elastic constants in VASP, with no result: 4,068 s on 16 vCPUs (AMD EPYC)."]}